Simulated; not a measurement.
{"formula": "KAuH2Cl8", "space_group": "P-1", "property": "effective masses", "method": {"name": "r²SCAN+rVV10 without spin–orbit coupling or phonons, as the bare bands' conductivity masses, averaged over each edge's carriers at 300 K", "program": "The DFT code and BoltzTraP2 26.3.1"}, "notes": ["A carrier's mass is the harmonic mean over directions.", "The distance to the next band is the least at one k-point, among the states within 0.1 eV of the edge.", "A density-of-states mass gives the effective density of states at 300 K, and can lie under the conductivity mass where a band isn't parabolic.", "Spin–orbit coupling on its heavy atoms can change the masses markedly.", "Coordinates of k are in the reciprocal axes of the conventional cell.", "The remaining notes are on the crystal's structure and ground state.", "In our tests on compounds of Rh, Ir, Pd, Pt or Au with oxygen or a halogen, the gap in r²SCAN+rVV10 was typically 30 to 50% narrower than HSE06's, which may itself be too wide."], "caution": "Some of these results are doubtful; see the notes after them.", "values": {"electron_mass_mₑ": 9.7, "electron_masses_by_direction_mₑ": {"at 8° from [011]": 5.2, "at 7° from [01−1]": 12, "at 10° from the normal to the bc plane": 31}, "electron_mass_within_layers_mₑ": 10, "electron_density_of_states_mass_mₑ": 11, "effective_density_of_conduction_states_at_300_K_per_cm3": 8.8e+20, "conduction_bottom_at": "near k = (−0.33, 0.55, 0.48)", "distance_to_the_next_conduction_band_eV": 1.12, "hole_mass_mₑ": 5.2, "hole_masses_by_direction_mₑ": {"at 18° from a": 2.9, "along [1−1−1]": 7.9, "at 6° from [11−1]": 9.7}, "hole_mass_within_layers_mₑ": 4.4, "hole_density_of_states_mass_mₑ": 4.5, "effective_density_of_valence_states_at_300_K_per_cm3": 2.4e+20, "valence_top_at": "zone-boundary point k = (0.5, −0.5, 0.5)", "distance_to_the_next_valence_band_eV": 0.22}, "structure": {"cell": {"a": 4.146, "b": 8.51, "c": 8.914, "alpha": 76.03, "beta": 80.34, "gamma": 102.67}, "sites": [["K", "1a", 0, 0, 0], ["Au", "1c", 0, 0.5, 0], ["H", "2i", 0.2399, 0.7828, 0.4027], ["Cl", "2i", -0.0237, 0.285, 0.2178], ["Cl", "2i", 0.3103, 0.6904, 0.102], ["Cl", "2i", 0.3849, 0.5595, 0.5709], ["Cl", "2i", 0.2633, 0.9399, 0.3388]], "relaxed_in": "r²SCAN+rVV10", "starting_structure": "a calculated one from the Alexandria database"}, "ground_state": {"method": "r²SCAN+rVV10", "program": "dft", "energy_above_hull_meV_per_atom": 33, "magnetic_order": "none"}, "notes_on_the_results": {"notes": ["The conduction band comes within 0.02 eV of its bottom at the zone-boundary point k = (0.5, −0.5, 0.5) too.", "The remaining notes are on the crystal's structure and ground state.", "The crystal's relaxation moved far from the starting structure."], "on_the_method": {"known_error": "We have no test on bands as narrow as its electrons' and holes', whose masses depend strongly on the functional, and whose real carriers often hop as small polarons."}}, "run_times": {"this_property": ["r²SCAN+rVV10 single point with band energies, 4 runs (12 atoms, 36 k-points): from 10 s (bands at 91 k-points) to 20 s (bands at 320 k-points) on 16 vCPUs (Intel Xeon), summing to 61 s.", "r²SCAN+rVV10 single point with band energies (12 atoms, 36 k-points, bands at 1 k-point): 11 s on 4 vCPUs (Intel Xeon).", "BoltzTraP2, band interpolation and Boltzmann transport (12 atoms, 4 bands, 353 irreducible k-points): 4 s on 4 vCPUs (AMD EPYC).", "Together these used 17 vCPU-minutes."]}}